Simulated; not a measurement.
{"formula": "MgHf2Zr6", "space_group": "P-6m2", "property": "electric field gradients and quadrupole couplings", "method": {"name": "r²SCAN", "program": "dft", "known_error": "In our tests on 74 crystals, 83 quadrupole couplings of various elements lay typically 10% from the measured ones, and within 25% four times in five, though small ones can be far off."}, "notes": ["The gradients are for atoms at rest. Vzz is the tensor's principal value of largest size. A coupling is the size of eQVzz/h, for the isotope's tabulated quadrupole moment Q (Stone, IAEA, INDC(NDS)-0833, 2021). A site's number counts its element's sites in the structure's order.", "Spin–orbit coupling is left out, which can move the gradients at and beside Hf. In our tests it moved some heavy elements' by next to nothing, and Bi's in Bi₂Se₃ by over half."], "caution": "Some of these results are doubtful; see the notes after them.", "structure": {"cell": {"a": 3.206, "c": 23.583}, "sites": [["Mg", "1a", 0, 0, 0], ["Hf", "2h", "1/3", "2/3", 0.3328], ["Zr", "2g", 0, 0, 0.2221], ["Zr", "2g", 0, 0, 0.4371], ["Zr", "2h", "1/3", "2/3", 0.1146]], "relaxed_in": "r²SCAN", "starting_structure": "a calculated one from the Alexandria database"}, "values": {"sites": {"Mg": {"Vzz_1e21_V_per_m2": -2.28, "asymmetry": 0.0, "Vzz_axis": "along c", "isotope": "25Mg", "quadrupole_coupling_size_MHz": 11.0, "highest_NQR_line_MHz": 3.29}, "Hf": {"Vzz_1e21_V_per_m2": 12.2, "asymmetry": 0.0, "isotope": "177Hf", "quadrupole_coupling_size_MHz": 995, "highest_NQR_line_MHz": 213}, "Zr1": {"Vzz_1e21_V_per_m2": 4.09, "asymmetry": 0.0, "isotope": "91Zr", "quadrupole_coupling_size_MHz": 17.4, "highest_NQR_line_MHz": 5.22}, "Zr2": {"Vzz_1e21_V_per_m2": 7.68, "asymmetry": 0.0, "isotope": "91Zr", "quadrupole_coupling_size_MHz": 32.7, "highest_NQR_line_MHz": 9.8}, "Zr3": {"Vzz_1e21_V_per_m2": 3.6, "asymmetry": 0.0, "isotope": "91Zr", "quadrupole_coupling_size_MHz": 15.3, "highest_NQR_line_MHz": 4.6}}}, "ground_state": {"method": "r²SCAN", "program": "dft", "energy_above_hull_meV_per_atom": 99, "magnetic_order": "none"}, "notes_on_the_results": {"notes": ["At Hf, Zr1, Zr2 and Zr3, a coarser mesh of k-points may change the gradient by up to a quarter, or by 0.04 × 10²¹ V/m² where it is small."]}, "run_times": {"this_property": ["r²SCAN single point with electric field gradients (9 atoms, 2,500 k-points): 52 s on 16 vCPUs (Intel Xeon).", "r²SCAN single point with electric field gradients (9 atoms, 1,200 k-points): 96 s on 4 vCPUs (Intel Xeon).", "Together these used 20 vCPU-minutes."]}}